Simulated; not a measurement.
{"formula": "C10H9ClO2", "space_group": "P-1", "property": "spin–orbit splittings at the band edges", "method": {"name": "r²SCAN with spin–orbit coupling", "program": "dft", "known_error": "In our tests on 11 semiconductors with no atom heavier than tellurium, r²SCAN's split-off energies were typically 5% under the measured ones (in Carrier and Wei, arXiv:cond-mat/0403409), while its gaps are usually too narrow, and its spin splittings have had only one test against measurement (Sakano et al., arXiv:1205.3005)."}, "notes": ["The bands, and so the gap, were made self-consistent with spin–orbit coupling, with no atom moved.", "The crystal has an inversion, which with time reversal keeps every level twofold, so no band's spins are split.", "Coordinates of k are in the reciprocal axes of the conventional cell.", "The remaining notes are on the crystal's structure and ground state.", "In a crystal of molecules, the gap in r²SCAN+rVV10 was typically 35 to 45% narrower than by G₀W₀ in our tests."], "values": {"r²SCAN_gap_without_the_coupling_eV": 2.8, "r²SCAN_gap_with_the_coupling_eV": 2.8, "valence_top_at": "near k = (0.07, 0.25, −0.52)", "conduction_bottom_at": "near k = (0.42, 0.25, −0.08)", "valence_spin_splitting_meV": 0, "valence_spin_splitting_coefficient_α_eV_Å": 0, "conduction_spin_splitting_meV": 0, "conduction_spin_splitting_coefficient_α_eV_Å": 0}, "structure": {"cell": {"a": 7.175, "b": 7.712, "c": 8.919, "alpha": 113.67, "beta": 106.78, "gamma": 91.71}, "sites": [["C", "2i", 0.0186, 0.2609, 0.024], ["C", "2i", 0.0316, 0.6805, 0.7035], ["C", "2i", 0.0911, 0.6765, 0.8644], ["C", "2i", 0.1432, 0.2557, 0.3491], ["C", "2i", 0.1911, 0.1936, 0.0768], ["C", "2i", 0.241, 0.9009, 0.5317], ["C", "2i", 0.2591, 0.193, 0.2408], ["C", "2i", 0.4238, 0.8173, 0.5493], ["C", "2i", 0.4372, 0.6673, 0.3844], ["C", "2i", 0.4449, 0.127, 0.2896], ["H", "2i", 0.0319, 0.7374, 0.1021], ["H", "2i", 0.1222, 0.634, 0.6209], ["H", "2i", 0.1002, 0.0906, 0.6419], ["H", "2i", 0.1865, 0.2508, 0.4738], ["H", "2i", 0.2766, 0.143, -0.0102], ["H", "2i", 0.29, 0.5917, 0.2973], ["H", "2i", 0.485, 0.0265, 0.182], ["H", "2i", 0.5004, 0.7302, 0.3161], ["H", "2i", 0.4722, 0.4362, 0.5929], ["O", "2i", 0.1011, 0.8333, 0.3937], ["O", "2i", 0.234, 0.0497, 0.6697], ["Cl", "2i", 0.3102, 0.595, 0.9267]], "relaxed_in": "r²SCAN+rVV10", "starting_structure": "a measured one from the Crystallography Open Database"}, "ground_state": {"method": "r²SCAN+rVV10", "program": "dft", "energy_above_hull_meV_per_atom": 189, "magnetic_order": "none"}, "notes_on_the_results": {"notes": ["Without the coupling, neither edge is a threefold level that lies clear of the other bands, so no split-off energy is given.", "The remaining notes are on the crystal's structure and ground state.", "Its volume ends 8% smaller and its cell's b ends 7% shorter than in the measured structure from which it began. The calculation leaves out thermal and zero-point expansion."]}, "run_times": {"this_property": ["r²SCAN single point, 2 runs (44 atoms): 9 s (36 k-points) and 14 s (96 k-points) on 16 vCPUs (AMD EPYC).", "r²SCAN single point with band energies, 3 runs (44 atoms, 36 k-points): from 12 s (bands at 45 k-points) to 17 s (bands at 85 k-points) on 16 vCPUs (AMD EPYC), summing to 43 s.", "r²SCAN+SOC single point with band energies (44 atoms, 36 k-points, with a search for the band edges over many further k-points): 28 s on 16 vCPUs (AMD EPYC).", "Together these used 25 vCPU-minutes."]}}